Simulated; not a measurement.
{"formula": "YNiRh2Si2", "space_group": "Imma", "property": "relaxed structure and formation energy", "method": {"name": "r²SCAN", "program": "dft", "known_error": "On alloys and other crystals with few anions or none in our tests, it missed measured formation enthalpies by 0.05 eV per atom and volumes by 1.5% on average. Its competing phases and elements may have used any of our builds. Put on one zero, their energies agreed within 0.13 meV per atom in nine of ten, but about one magnetic run in fifty ended in another state."}, "notes": ["A learned potential took the relaxation's first steps, and DFT finished it. No distortion of lower symmetry was looked for, except any that an order of spins or orbitals brings, so the crystal may be unstable against one.", "The hull is built from a list of measured and predicted phases of these elements, in the same method. Most of those were relaxed by a learned potential and then loosely by DFT, which in a few left the potential's cell as it was.", "In our tests the cohesive energies of 22 transition metals missed by 0.4 eV per atom on average, and a compound carries its elements' errors in proportion.", "The states at the Fermi level are averaged over about 0.1 eV.", "The formation energy is relative to hcp Y (ferromagnetic in r²SCAN, unlike the real metal; the moments lower that metal by about 40 meV per Y atom), ferromagnetic fcc Ni, fcc Rh and diamond Si.", "Our list of phases has no other structure of this formula, so none was compared."], "structure": {"cell": {"a": 7.13, "b": 9.067, "c": 5.562}, "sites": [["Y", "4e", 0, 0.25, 0.7142], ["Ni", "4c", 0.25, 0.25, 0.25], ["Rh", "8f", 0.2827, 0, 0], ["Si", "8h", 0, 0.0879, 0.1979]], "relaxed_in": "r²SCAN", "before_relaxation": {"source": "a calculated one, made by putting other elements into a structure from the Materials Project or the Crystallography Open Database and relaxing it with the learned potential PET-OMat", "space_group": "Imma", "cell": {"a": 7.196, "b": 9.112, "c": 5.57}, "sites": [["Y", "4e", 0, 0.25, 0.7181], ["Ni", "4c", 0.25, 0.25, 0.25], ["Rh", "8f", 0.2836, 0, 0], ["Si", "8h", 0, 0.088, 0.1989]]}}, "values": {"formation_energy_eV_per_atom": -1.007, "energy_above_hull_meV_per_atom": 11, "cohesive_energy_eV_per_atom": 5.84, "band_gap_eV": 0.0, "states_at_fermi_level_per_eV_per_atom": 0.33, "unenhanced_sommerfeld_coefficient_mJ_per_K2_per_mol_of_atoms": 0.77, "density_g_per_cm3": 7.57, "volume_Å3_per_atom": 14.98, "magnetic_order": "none", "dimensions_of_bonding": 3, "is_polar": false, "nearest_neighbours_Å": {"Ni–Si": 2.33, "Rh–Si": 2.42, "Y–Rh": 2.99}, "neighbours": {"Y": "8 Rh (4 at 2.99 and 4 at 3.42 Å), 6 Si (2 at 3.07, 2 at 3.10 and 2 at 3.23 Å), 4 Ni (2 at 3.14 and 2 at 3.47 Å) and 2 Y at 3.59 Å", "Ni": "4 Si at 2.33 Å, 4 Rh at 2.67 Å and 4 Y (2 at 3.14 and 2 at 3.47 Å)", "Rh": "4 Si (2 at 2.42 and 2 at 2.43 Å), 2 Ni at 2.67 Å, 3 Rh (2 at 2.82 and 1 at 3.10 Å) and 4 Y (2 at 2.99 and 2 at 3.42 Å)", "Si": "2 Ni at 2.33 Å, 4 Rh (2 at 2.42 and 2 at 2.43 Å), 2 Si at 2.72 and 2.94 Å and 3 Y (1 at 3.07, 1 at 3.10 and 1 at 3.23 Å)"}, "shortest_distances_of_other_pairs_Å": {"Ni–Ni": 3.56}, "lowest_mixture_of_other_formulas": [{"formula": "YRh3Si2", "space_group": "Imma", "share_of_atoms": 0.444, "formation_energy_eV_per_atom": -1.132, "structure_is_from": "the Materials Project"}, {"formula": "YRh2Si2", "space_group": "I4/mmm", "share_of_atoms": 0.278, "formation_energy_eV_per_atom": -1.194, "structure_is_from": "the Materials Project"}, {"formula": "YNi5Si3", "space_group": "Pnma", "share_of_atoms": 0.167, "formation_energy_eV_per_atom": -0.712, "structure_is_from": "the Materials Project"}, {"formula": "YNi4Si", "space_group": "Cmmm", "share_of_atoms": 0.111, "formation_energy_eV_per_atom": -0.588, "structure_is_from": "the Materials Project"}], "energy_above_that_mixture_meV_per_atom": 11}, "notes_on_the_results": {"notes": ["No lower state came from starting with parallel or opposed spins."]}, "run_times": {"relaxation_and_ground_state": ["r²SCAN single point, 6 runs (12 atoms): from 12 s (192 k-points, light settings) to 22 s (192 k-points, spin-polarised, light settings) on 4 vCPUs (AMD EPYC), summing to 99 s.", "r²SCAN single point, 6 runs: from 9 s (12 atoms, 192 k-points, spin-polarised, light settings) to 27 s (24 atoms, 96 k-points, spin-polarised, light settings) on 16 vCPUs (AMD EPYC), summing to 1.7 min.", "r²SCAN relaxation (12 atoms, 240 k-points, 5 steps): 13 s on 16 vCPUs (AMD EPYC).", "r²SCAN single point with band energies (12 atoms, 288 k-points, bands at 195 k-points): 16 s on 16 vCPUs (AMD EPYC).", "Together these used 42 vCPU-minutes."]}}